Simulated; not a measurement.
{"formula": "Rb2KDyF6", "space_group": "P2_1/c", "property": "band gap", "method": {"name": "HSE06, without phonons or spin–orbit coupling", "program": "our DFT code"}, "notes": ["Real 4f levels can lie within the gap, and absorb light below it.", "Coordinates of k are in the reciprocal axes of the conventional cell.", "The remaining notes are on the crystal's structure and ground state.", "Dy is calculated as trivalent, with its 4f electrons held in the core, so their moment and levels are left out. Its PAW file is pslibrary's, regenerated with an added f projector that was set by agreement with VASP."], "values": {"band_gap_eV": 8.61, "gap_type": "indirect", "valence_top_at": "zone-boundary point k = (0, 0.5, 0.5)", "conduction_bottom_at": "Γ", "least_direct_gap_eV": 8.65, "least_direct_gap_at": "Γ"}, "structure": {"cell": {"a": 6.469, "b": 6.644, "c": 11.204, "beta": 124.92}, "sites": [["Rb", "4e", 0.2349, 0.0459, 0.7484], ["K", "2a", 0, 0, 0], ["Dy", "2d", 0.5, 0, 0.5], ["F", "4e", 0.1887, 0.1859, 0.4582], ["F", "4e", 0.2641, 0.7346, 0.4457], ["F", "4e", 0.3642, 0.0373, 0.2736]], "relaxed_in": "r²SCAN", "starting_structure": "a calculated one from the Alexandria database"}, "ground_state": {"method": "r²SCAN", "program": "our DFT code", "energy_above_hull_meV_per_atom": 0, "band_gap_eV": 7.31, "magnetic_order_without_4f_moments": "none"}, "notes_on_the_results": {"on_the_method": {"known_error": "In our tests on 19 halides to which it gave over 6 eV, HSE06 was 2 eV narrower than the measured gap on average."}}, "run_times": {"this_property": ["Our DFT code, HSE06 single point with band energies (20 atoms, 18 k-points, bands at 7 k-points): 4.4 min on 16 vCPUs (Intel Xeon)."]}}